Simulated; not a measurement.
{"formula": "MnNiP", "space_group": "P-62m", "property": "phonon-limited electrical resistivity", "method": {"name": "Harmonic phonons and their coupling to each spin's electrons by linear response in PBEsol, without spin–orbit coupling, and then the Boltzmann equation with the spins held in the ground state's order, whose result our own script scales to the converged plasma energies", "program": "dft", "known_error": "It leaves out magnons and disorder of the spins, and in our tests it gave 0.24 to 0.79 times the measured resistivities of seven magnets that are ordered at 300 K, and Fe's current a polarisation of 21%, against 77% measured in a film (arXiv:2412.20531)."}, "notes": ["The mesh of phonons stands for a supercell 12 Å wide.", "Magnons and disorder of the spins are left out. They add to the resistivity and mix the two spins' currents, the more so the nearer the ordering temperature is, which isn't calculated here.", "A magnet's phonons are interpolated plainly, with no correction from the mesh for the Fermi surface, which can put λ a fifth or more off.", "These numbers are for spins that are held in order, which can itself make directions differ. If the real crystal orders only below 300 K, or not at all, then at 300 K its current isn't polarised, and any disordered moments may scatter more than the phonons do.", "It's in PBEsol since the DFT code's linear response in r²SCAN doesn't take magnets.", "The remaining notes are on the crystal's structure and ground state.", "A non-collinear magnetic order, of which none was calculated, may be lower.", "r²SCAN can give a metal moments that are too large, or that the real one lacks, and can choose the wrong order.", "r²SCAN's large moments on Mn made several metals' volumes over 5% too large in our tests."], "caution": "Some of these results are doubtful; see the notes after them.", "values": {"resistivity_300K_microohm_cm": 51, "current_weighted_mean_free_path_300K_nm": 12, "size_of_the_currents_spin_polarisation_percent": 0, "carriers_by_spin": {"each": {"plasma_energy_eV": 1.1, "states_at_fermi_level_per_eV_per_atom": 0.088, "electron_phonon_coupling_lambda": 0.1, "transport_electron_phonon_coupling": 0.11}}}, "structure": {"cell": {"a": 5.911, "c": 3.504}, "sites": [["Mn", "3f", 0.4011, 0, 0], ["Ni", "3g", 0.7453, 0, 0.5], ["P", "1a", 0, 0, 0], ["P", "2d", "1/3", "2/3", 0.5]], "relaxed_in": "r²SCAN", "starting_structure": "a calculated one from the Materials Project"}, "ground_state": {"method": "r²SCAN", "program": "dft", "energy_above_hull_meV_per_atom": 0, "magnetic_order": "antiferromagnetic"}, "notes_on_the_results": {"notes": ["The values aren't for the structure given, but for the one to which it relaxes again in PBEsol, where its volume is 6.2% smaller. The moments within its atoms' spheres are 28% below the ground state's.", "The two spins conduct alike along every direction, so the current isn't polarised.", "Any mean free path isn't scaled to the converged plasma energies, and its convergence wasn't checked. With an eighth of the points on the mesh for the Fermi surface, the resistivity differs by 7%. For any spin that carries much of the current, the full mesh's density of states is within 3% of the converged one. The phonons' own mesh wasn't refined."]}, "run_times": {"this_property": ["PBEsol single point (18 atoms, 4×4×4 k-mesh, spin-polarised): 21 s on 4 vCPUs (AMD EPYC).", "PBEsol single point (18 atoms, 567 k-points, spin-polarised): 20 s on 16 vCPUs (AMD EPYC).", "PBEsol relaxation (18 atoms, 294 k-points, spin-polarised, 5 steps): 32 s on 16 vCPUs (AMD EPYC).", "PBEsol DFPT electron–phonon coupling with its ground state and Boltzmann resistivity (18 atoms, 6×6×6 k-mesh, 2×2×2 q-mesh, 14×14×14 fine k- and q-mesh, spin-polarised): 2.3 h on 60 vCPUs (Intel Xeon).", "Together these used 139 vCPU-hours."]}}